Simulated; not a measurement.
{"material": "amorphous Si₇₉B₂₁ oxynitride with 18% N", "nominal_atomic_percent": {"B": 7.67, "N": 11.43, "O": 52.06, "Si": 28.85}, "how_its_cells_were_made": "The learned potential PET-MAD-S 1.6 cooled 6 melts of about 103 atoms (starting temperature 4200 to 4500 K) at 110 to 120 K/ps, with its pressure corrected to DFT's, to 45% of their starting temperature, and then to 300 K in a few ps. VASP, in r²SCAN+rVV10 without spin, then relaxed each glass's atoms and volume at 0 K. Springs kept the hot anions from pairing. So fast a quench leaves more disorder than a real glass has, and the composition may really crystallise or unmix.", "cell": "Number 3 of 6. One cell's values scatter about the glass's.", "atoms_in_the_cell": {"B": 7, "N": 11, "O": 52, "Si": 29}, "structure": {"method": "A learned potential's quench, last relaxed in r²SCAN+rVV10 by our DFT code.", "cubic_cell_side_angstrom": 10.898, "positions_angstrom": {"B": [[1.27, 0.32, 8.25], [9.1, 0.7, 5.01], [4.21, 4.91, 3.23], [0.28, 4.95, 4.87], [6.38, 0.57, 1.14], [7.98, 0.03, 2.9], [1.47, 8.76, 4.41]], "N": [[6.67, 10.74, 2.35], [2.04, 8.12, 3.22], [4.09, 7.52, 4.92], [4.55, 6.22, 2.62], [2.12, 1.53, 8.2], [1.18, 4.46, 3.78], [3.67, 3.65, 2.66], [0.69, 1.5, 1.97], [0.78, 7.53, 9.22], [9.17, 10.82, 2.12], [4.0, 4.78, 4.65]], "O": [[6.92, 6.41, 0.62], [5.14, 1.11, 0.95], [10.35, 0.83, 4.42], [7.57, 3.1, 9.7], [5.03, 1.22, 9.16], [4.92, 9.87, 10.49], [5.49, 10.22, 4.79], [10.3, 4.21, 5.65], [6.88, 8.38, 3.56], [10.47, 5.39, 8.08], [6.39, 10.8, 7.26], [3.04, 5.7, 8.95], [4.9, 4.71, 0.56], [2.3, 9.41, 5.3], [10.34, 9.71, 10.57], [4.41, 9.22, 6.95], [0.35, 6.28, 5.16], [6.89, 8.46, 6.17], [10.13, 2.79, 7.77], [7.3, 0.72, 0.14], [0.13, 8.74, 4.76], [8.83, 7.21, 4.83], [4.28, 1.31, 6.61], [9.98, 7.74, 7.1], [8.03, 0.34, 4.24], [3.49, 8.21, 9.16], [2.88, 0.69, 10.64], [3.55, 3.64, 7.51], [2.39, 2.62, 5.4], [4.52, 7.37, 0.36], [6.46, 2.52, 7.38], [8.15, 8.68, 0.58], [0.1, 0.28, 7.54], [5.68, 4.62, 8.79], [8.81, 0.9, 8.94], [10.47, 8.74, 2.07], [8.88, 0.97, 6.3], [10.72, 3.99, 1.4], [4.69, 6.01, 6.99], [1.65, 8.59, 0.55], [6.35, 7.98, 9.53], [9.36, 2.15, 0.38], [8.89, 7.06, 9.52], [8.12, 4.48, 7.45], [6.42, 6.13, 4.99], [0.38, 6.44, 1.91], [0.79, 2.4, 10.31], [2.18, 4.95, 1.06], [2.33, 7.47, 7.03], [1.52, 10.15, 9.09], [4.52, 9.0, 2.62], [3.28, 3.13, 10.48]], "Si": [[3.29, 8.41, 6.12], [0.96, 7.94, 1.9], [4.24, 4.95, 8.12], [4.46, 0.51, 10.5], [7.25, 7.52, 4.89], [0.92, 4.94, 2.09], [10.2, 6.94, 8.52], [9.47, 9.49, 1.04], [2.38, 7.16, 8.62], [5.54, 1.23, 7.62], [3.77, 7.7, 3.26], [3.0, 2.26, 6.88], [2.28, 2.0, 9.88], [4.83, 8.36, 10.03], [3.49, 4.0, 0.95], [5.84, 9.63, 3.32], [4.83, 6.05, 5.39], [7.61, 7.5, 10.48], [6.96, 3.73, 8.34], [8.25, 1.73, 10.22], [5.82, 9.67, 6.28], [9.71, 1.24, 7.65], [10.87, 2.48, 0.81], [5.33, 6.18, 1.06], [2.71, 3.7, 4.19], [9.73, 4.24, 7.2], [10.26, 7.52, 5.51], [10.5, 0.72, 2.82], [0.86, 9.05, 10.08]]}}, "density": {"method": "The volume that VASP's r²SCAN+rVV10 gave after the learned potential's quench.", "known_error": "It was 4% from the measured density (root mean square) in 45 oxide glasses and dense films.", "g_per_cm3": 2.41}, "thermal_conductivity": {"method": "Calculated by the harmonic theory of Allen and Feldman, in r²SCAN+rVV10 without spin, by our plane-wave PAW DFT code. That relaxed the cell's atoms again at its volume, to 0.003 eV/Å, and found its force constants by perturbation theory, at 500 eV and Γ. They were interpolated to 4×4×4 wavevectors, with the long-ranged forces of the Born charges. A mode's diffusivity sums its couplings to the others by the heat flux, and we gave that sum's delta function a Gaussian's standard deviation of 1.7 meV, which is four spacings of the lower half of the modes. The modes have Bose–Einstein statistics, and the structure is frozen at every temperature. Anharmonicity, the long free paths of sound waves, any electrons' heat and a film's interfaces are left out.", "known_error": "It usually reads low, and it failed its check on films. For about 55 bulk oxide glasses at room temperature, it gave a median 0.8 of the measured value, and 0.65 to 1.1 for eight in ten. About a quarter of those were measured as diffusivities, which we multiplied by our own heat capacities. For 19 oxide and nitride films the median was 0.8 too, but that range was 0.5 to 1.6, and it predicted the changes between one laboratory's films no better than assuming none. In–Zn and In–Ga–Zn oxides read 0.45 to 0.75, and no oxide of Hf or Zr could be checked. Other temperatures are nearly unchecked, and the cold values can be much lower still, as Si₃N₄'s was at 100 K.", "at_300_k_w_per_m_k": 0.909, "along_x_y_and_z_at_300_k_w_per_m_k": [0.988, 0.774, 0.964], "by_temperature_w_per_m_k": {"100 K": 0.411, "150 K": 0.596, "200 K": 0.73, "250 K": 0.831, "300 K": 0.909, "400 K": 1.02, "500 K": 1.09, "600 K": 1.13}}, "dielectric_response": {"method": "Perturbation theory in r²SCAN+rVV10 by our DFT code, on a shifted 2×2×2 mesh, with the ions' part from the harmonic modes at Γ. One soft mode can dominate that part in a cell.", "known_error": "These weren't themselves checked against measurements. In 356 oxide cells both constants were a median 2% above those of a method in VASP, whose static constant erred by about 25% against measured oxides. That one was 1.6 to 1.8 times too high for five of nine films with much La or Zr, and only 0.4 to 0.6 of the four highest measured constants, those of Nb₂O₅, SrTa₂O₆, LaLuO₃ and a bismuth borate.", "electronic_dielectric_constant": 2.48, "static_dielectric_constant": 4.42, "mean_born_charges_e": {"B": 2.05, "N": -1.88, "O": -1.67, "Si": 3.21}}, "run_times": ["r²SCAN+rVV10 relaxation, perturbation theory with a field and Allen–Feldman sums in our DFT code (99 atoms): 371 s on 16 vCPUs (AMD EPYC)."]}